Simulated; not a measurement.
{"material": "amorphous Si₀.₈La₀.₂O₁.₃₈N₀.₃₅ on GaN", "family": "amorphous insulators on GaN and silicon carbide", "design": {"channel": "GaN", "host": "Si", "guest": "La", "share": 0.2, "nitrogen": 0.2}, "what": "one periodic stack of amorphous Si₀.₈La₀.₂O₁.₃₈N₀.₃₅ and GaN(0001), with two interfaces", "formula": "Ga120La9H18N137O69Si36", "method": "Quenched from the melt with the learned potential PET-MAD, and partly relaxed in r²SCAN with the channel's inner planes held. The barriers use this stack's line-up, HSE06 edges for the channel, and dielectric-dependent PBE0 edges for the vibrating glass. The channel is two mirrored halves, whose backs are capped with hydrogen and face each other across a gap.", "check_against_measurements": {"summary": "Barriers for holes were compared with 18 photoemission values from three groups, mostly of simple oxides on GaN. A change of insulator within one group's values was 0.63 eV off, against 1.03 eV for predicting no change, but among the metal oxides alone it was hardly better than predicting no change. Barriers for electrons failed the same check (1.6 eV off, no better than no change), and oxynitrides, the interface's own dipole and the other properties are unchecked.", "properties": {"barrier for holes": {"bar": "missed, with an error in a change of 0.63 eV, where 0.5 was allowed and predicting no change gives 1.03", "least_change_taken_as_resolved": "0.65 eV"}}, "failed": {"barrier for electrons": "an error in a change of 1.63 eV, against a bar of 0.50 and 1.60 for predicting no change"}}, "known_limit": "Against 12 measured cases on GaN and SiC, ten of this method's conduction edges were within about 0.8 eV, as often high as low. MgO's was about 3 eV too low, and that of an oxide of Al and Ti 1.5 eV too high. So a change in the barrier for electrons between insulators was no better than predicting none.", "caveats": ["By our own rule, a cell is partly crystallised if its cations' strongest Bragg peak is over half a perfect crystal's. Glassy ones have 0.15 to 0.4 of it, and some lie between.", "The hybrid's gaps of these glasses can miss those of real films by about 2 eV either way. Silica's is 9.9 eV against a measured 8.9 (Afanas'ev and Stesmans, 2000), and MgO's barriers on GaN are 2.3 eV for holes and 0.1 for electrons, against a measured 1.2 and 2.8 (Supardan and colleagues, 2019)."], "against_photoemission": "This very pair wasn't compared. In the check's SiO₂ on GaN, the barrier for holes is within 0.1 eV of the median of 2 series of measurements (whose values span 1.2 eV). Nitrogen moves the valence edge, and this design may miss by another amount.", "quench_ps": 13.8, "partly_crystallised": false, "strongest_bragg_peak_of_the_cations": 0.165, "barriers_ev": {"electrons": 3.826, "holes": -0.436}, "r2scan_gap_at_one_k_point_ev": 0.212, "largest_force_left_ev_angstrom": 0.423, "structure_from_learned_potential": {"lattice_angstrom": [[9.567, 5.524, 0.0], [-9.567, 5.524, 0.0], [0.0, 0.0, 47.036]], "sites_fractional": [["Ga", 0.0002, 0.504, 0.5956], ["Ga", 0.1814, 0.8359, 0.5979], ["Ga", 0.9962, 0.9958, 0.5985], ["Ga", 0.173, 0.3469, 0.5932], ["Ga", 0.3233, 0.6575, 0.5947], ["Ga", 0.3276, 0.163, 0.5982], ["Ga", 0.4984, 0.5094, 0.5988], ["Ga", 0.6676, 0.836, 0.5933], ["Ga", 0.5053, 0.0025, 0.5992], ["Ga", 0.6598, 0.3265, 0.5938], ["Ga", 0.8317, 0.6602, 0.5953], ["Ga", 0.8356, 0.1704, 0.5938], ["N", 0.1635, 0.6663, 0.5815], ["N", 0.341, 0.0052, 0.5833], ["N", 0.1623, 0.1691, 0.5848], ["N", 0.34, 0.5009, 0.5797], ["N", 0.495, 0.8296, 0.5841], ["N", 0.4938, 0.3358, 0.5852], ["N", 0.67, 0.6689, 0.5831], ["N", 0.8371, 0.002, 0.5815], ["N", 0.6647, 0.163, 0.5814], ["N", 0.829, 0.4956, 0.5815], ["N", 0.005, 0.8299, 0.5852], ["N", 0.003, 0.3387, 0.5827], ["Ga", 0.166, 0.667, 0.5407], ["Ga", 0.3349, 0.0007, 0.5418], ["Ga", 0.1662, 0.1663, 0.5419], ["Ga", 0.335, 0.5004, 0.5395], ["Ga", 0.4986, 0.8335, 0.5416], ["Ga", 0.498, 0.3338, 0.5422], ["Ga", 0.6666, 0.666, 0.5411], ["Ga", 0.8349, 0.0005, 0.5406], ["Ga", 0.6653, 0.1652, 0.5405], ["Ga", 0.8331, 0.4995, 0.5405], ["Ga", 0.0015, 0.8329, 0.5422], ["Ga", 0.0004, 0.3345, 0.5406], ["N", 0.0, 0.5, 0.5277], ["N", 0.1667, 0.8333, 0.5277], ["N", 0.0, 0.0, 0.5277], ["N", 0.1667, 0.3333, 0.5277], ["N", 0.3333, 0.6667, 0.5277], ["N", 0.3333, 0.1667, 0.5277], ["N", 0.5, 0.5, 0.5277], ["N", 0.6667, 0.8333, 0.5277], ["N", 0.5, 0.0, 0.5277], ["N", 0.6667, 0.3333, 0.5277], ["N", 0.8333, 0.6667, 0.5277], ["N", 0.8333, 0.1667, 0.5277], ["Ga", 0.0, 0.5, 0.4861], ["Ga", 0.1667, 0.8333, 0.4861], ["Ga", 0.0, 0.0, 0.4861], ["Ga", 0.1667, 0.3333, 0.4861], ["Ga", 0.3333, 0.6667, 0.4861], ["Ga", 0.3333, 0.1667, 0.4861], ["Ga", 0.5, 0.5, 0.4861], ["Ga", 0.6667, 0.8333, 0.4861], ["Ga", 0.5, 0.0, 0.4861], ["Ga", 0.6667, 0.3333, 0.4861], ["Ga", 0.8333, 0.6667, 0.4861], ["Ga", 0.8333, 0.1667, 0.4861], ["N", 0.1667, 0.6667, 0.4725], ["N", 0.3333, 1.0, 0.4725], ["N", 0.1667, 0.1667, 0.4725], ["N", 0.3333, 0.5, 0.4725], ["N", 0.5, 0.8333, 0.4725], ["N", 0.5, 0.3333, 0.4725], ["N", 0.6667, 0.6667, 0.4725], ["N", 0.8333, 1.0, 0.4725], ["N", 0.6667, 0.1667, 0.4725], ["N", 0.8333, 0.5, 0.4725], ["N", 0.0, 0.8333, 0.4725], ["N", 1.0, 0.3333, 0.4725], ["Ga", 0.1667, 0.6667, 0.4309], ["Ga", 0.3333, 1.0, 0.4309], ["Ga", 0.1667, 0.1667, 0.4309], ["Ga", 0.3333, 0.5, 0.4309], ["Ga", 0.5, 0.8333, 0.4309], ["Ga", 0.5, 0.3333, 0.4309], ["Ga", 0.6667, 0.6667, 0.4309], ["Ga", 0.8333, 1.0, 0.4309], ["Ga", 0.6667, 0.1667, 0.4309], ["Ga", 0.8333, 0.5, 0.4309], ["Ga", 0.0, 0.8333, 0.4309], ["Ga", 1.0, 0.3333, 0.4309], ["N", 0.0, 0.5, 0.4173], ["N", 0.1667, 0.8333, 0.4173], ["N", 0.0, 0.0, 0.4173], ["N", 0.1667, 0.3333, 0.4173], ["N", 0.3333, 0.6667, 0.4173], ["N", 0.3333, 0.1667, 0.4173], ["N", 0.5, 0.5, 0.4173], ["N", 0.6667, 0.8333, 0.4173], ["N", 0.5, 0.0, 0.4173], ["N", 0.6667, 0.3333, 0.4173], ["N", 0.8333, 0.6667, 0.4173], ["N", 0.8333, 0.1667, 0.4173], ["Ga", 0.0, 0.5, 0.3756], ["Ga", 0.1667, 0.8333, 0.3756], ["Ga", 0.0, 0.0, 0.3756], ["Ga", 0.1667, 0.3333, 0.3756], ["Ga", 0.3333, 0.6667, 0.3756], ["Ga", 0.3333, 0.1667, 0.3756], ["Ga", 0.5, 0.5, 0.3756], ["Ga", 0.6667, 0.8333, 0.3756], ["Ga", 0.5, 0.0, 0.3756], ["Ga", 0.6667, 0.3333, 0.3756], ["Ga", 0.8333, 0.6667, 0.3756], ["Ga", 0.8333, 0.1667, 0.3756], ["N", 0.1667, 0.6667, 0.362], ["N", 0.3333, 1.0, 0.362], ["N", 0.1667, 0.1667, 0.362], ["N", 0.3333, 0.5, 0.362], ["N", 0.5, 0.8333, 0.362], ["N", 0.5, 0.3333, 0.362], ["N", 0.6667, 0.6667, 0.362], ["N", 0.8333, 1.0, 0.362], ["N", 0.6667, 0.1667, 0.362], ["N", 0.8333, 0.5, 0.362], ["N", 0.0, 0.8333, 0.362], ["N", 1.0, 0.3333, 0.362], ["H", 0.3333, 1.0, 0.3404], ["H", 0.1667, 0.1667, 0.3404], ["H", 0.3333, 0.5, 0.3404], ["H", 0.5, 0.8333, 0.3404], ["H", 0.6667, 0.6667, 0.3404], ["H", 0.6667, 0.1667, 0.3404], ["H", 0.8333, 0.5, 0.3404], ["H", 0.0, 0.8333, 0.3404], ["H", 1.0, 0.3333, 0.3404], ["Ga", 0.0028, 0.505, 0.9998], ["Ga", 0.1743, 0.8415, 0.9985], ["Ga", 0.0082, 0.0041, 0.0069], ["Ga", 0.1682, 0.3397, 0.0038], ["Ga", 0.3409, 0.6705, 0.0023], ["Ga", 0.3351, 0.1716, 0.0026], ["Ga", 0.5021, 0.5013, 0.0004], ["Ga", 0.6723, 0.8295, 0.9987], ["Ga", 0.5008, 0.9946, 0.9989], ["Ga", 0.6731, 0.3369, 0.9992], ["Ga", 0.834, 0.6617, 0.9965], ["Ga", 0.8333, 0.1669, 0.0063], ["N", 0.1694, 0.6708, 0.0123], ["N", 0.342, 0.0049, 0.0137], ["N", 0.1662, 0.1731, 0.0172], ["N", 0.336, 0.502, 0.0155], ["N", 0.5094, 0.8391, 0.0146], ["N", 0.507, 0.3355, 0.0138], ["N", 0.6715, 0.6645, 0.0135], ["N", 0.838, 0.0015, 0.0133], ["N", 0.6644, 0.1631, 0.0124], ["N", 0.8385, 0.501, 0.0143], ["N", 0.0021, 0.8332, 0.0124], ["N", 0.9988, 0.3362, 0.0135], ["Ga", 0.167, 0.6675, 0.0548], ["Ga", 0.3347, 0.0, 0.0553], ["Ga", 0.1676, 0.1681, 0.0577], ["Ga", 0.3352, 0.5012, 0.0563], ["Ga", 0.5017, 0.8348, 0.0555], ["Ga", 0.5017, 0.3345, 0.0553], ["Ga", 0.6676, 0.666, 0.0547], ["Ga", 0.8321, 0.9982, 0.0565], ["Ga", 0.6638, 0.1661, 0.0555], ["Ga", 0.8339, 0.5006, 0.0551], ["Ga", 0.9996, 0.8303, 0.0552], ["Ga", 0.0008, 0.3354, 0.0564], ["N", 0.0, 0.5, 0.0688], ["N", 0.1667, 0.8333, 0.0688], ["N", 0.0, 0.0, 0.0688], ["N", 0.1667, 0.3333, 0.0688], ["N", 0.3333, 0.6667, 0.0688], ["N", 0.3333, 0.1667, 0.0688], ["N", 0.5, 0.5, 0.0688], ["N", 0.6667, 0.8333, 0.0688], ["N", 0.5, 0.0, 0.0688], ["N", 0.6667, 0.3333, 0.0688], ["N", 0.8333, 0.6667, 0.0688], ["N", 0.8333, 0.1667, 0.0688], ["Ga", 0.0, 0.5, 0.1104], ["Ga", 0.1667, 0.8333, 0.1104], ["Ga", 0.0, 0.0, 0.1104], ["Ga", 0.1667, 0.3333, 0.1104], ["Ga", 0.3333, 0.6667, 0.1104], ["Ga", 0.3333, 0.1667, 0.1104], ["Ga", 0.5, 0.5, 0.1104], ["Ga", 0.6667, 0.8333, 0.1104], ["Ga", 0.5, 0.0, 0.1104], ["Ga", 0.6667, 0.3333, 0.1104], ["Ga", 0.8333, 0.6667, 0.1104], ["Ga", 0.8333, 0.1667, 0.1104], ["N", 0.1667, 0.6667, 0.124], ["N", 0.3333, 1.0, 0.124], ["N", 0.1667, 0.1667, 0.124], ["N", 0.3333, 0.5, 0.124], ["N", 0.5, 0.8333, 0.124], ["N", 0.5, 0.3333, 0.124], ["N", 0.6667, 0.6667, 0.124], ["N", 0.8333, 1.0, 0.124], ["N", 0.6667, 0.1667, 0.124], ["N", 0.8333, 0.5, 0.124], ["N", 0.0, 0.8333, 0.124], ["N", 1.0, 0.3333, 0.124], ["Ga", 0.1667, 0.6667, 0.1657], ["Ga", 0.3333, 1.0, 0.1657], ["Ga", 0.1667, 0.1667, 0.1657], ["Ga", 0.3333, 0.5, 0.1657], ["Ga", 0.5, 0.8333, 0.1657], ["Ga", 0.5, 0.3333, 0.1657], ["Ga", 0.6667, 0.6667, 0.1657], ["Ga", 0.8333, 1.0, 0.1657], ["Ga", 0.6667, 0.1667, 0.1657], ["Ga", 0.8333, 0.5, 0.1657], ["Ga", 0.0, 0.8333, 0.1657], ["Ga", 1.0, 0.3333, 0.1657], ["N", 0.0, 0.5, 0.1793], ["N", 0.1667, 0.8333, 0.1793], ["N", 0.0, 0.0, 0.1793], ["N", 0.1667, 0.3333, 0.1793], ["N", 0.3333, 0.6667, 0.1793], ["N", 0.3333, 0.1667, 0.1793], ["N", 0.5, 0.5, 0.1793], ["N", 0.6667, 0.8333, 0.1793], ["N", 0.5, 0.0, 0.1793], ["N", 0.6667, 0.3333, 0.1793], ["N", 0.8333, 0.6667, 0.1793], ["N", 0.8333, 0.1667, 0.1793], ["Ga", 0.0, 0.5, 0.2209], ["Ga", 0.1667, 0.8333, 0.2209], ["Ga", 0.0, 0.0, 0.2209], ["Ga", 0.1667, 0.3333, 0.2209], ["Ga", 0.3333, 0.6667, 0.2209], ["Ga", 0.3333, 0.1667, 0.2209], ["Ga", 0.5, 0.5, 0.2209], ["Ga", 0.6667, 0.8333, 0.2209], ["Ga", 0.5, 0.0, 0.2209], ["Ga", 0.6667, 0.3333, 0.2209], ["Ga", 0.8333, 0.6667, 0.2209], ["Ga", 0.8333, 0.1667, 0.2209], ["N", 0.1667, 0.6667, 0.2345], ["N", 0.3333, 1.0, 0.2345], ["N", 0.1667, 0.1667, 0.2345], ["N", 0.3333, 0.5, 0.2345], ["N", 0.5, 0.8333, 0.2345], ["N", 0.5, 0.3333, 0.2345], ["N", 0.6667, 0.6667, 0.2345], ["N", 0.8333, 1.0, 0.2345], ["N", 0.6667, 0.1667, 0.2345], ["N", 0.8333, 0.5, 0.2345], ["N", 0.0, 0.8333, 0.2345], ["N", 1.0, 0.3333, 0.2345], ["H", 0.3333, 1.0, 0.2562], ["H", 0.1667, 0.1667, 0.2562], ["H", 0.3333, 0.5, 0.2562], ["H", 0.5, 0.8333, 0.2562], ["H", 0.6667, 0.6667, 0.2562], ["H", 0.6667, 0.1667, 0.2562], ["H", 0.8333, 0.5, 0.2562], ["H", 0.0, 0.8333, 0.2562], ["H", 1.0, 0.3333, 0.2562], ["O", 0.446, 0.7232, 0.7556], ["N", 0.5468, 0.2098, 0.7363], ["La", 0.7178, 0.6976, 0.9224], ["Si", 0.4105, 0.3777, 0.8955], ["N", 0.8247, 0.3259, 0.7602], ["O", 0.3668, 0.9947, 0.7795], ["Si", 0.385, 0.876, 0.6552], ["N", 0.0051, 0.2384, 0.8164], ["N", 0.8215, 0.6733, 0.8154], ["O", 0.5164, 0.9558, 0.9532], ["O", 0.9773, 0.0868, 0.8948], ["O", 0.9746, 0.0325, 0.7205], ["La", 0.6194, 0.8856, 0.8196], ["Si", 0.2599, 0.0437, 0.945], ["O", 0.632, 0.0583, 0.8502], ["N", 0.243, 0.0351, 0.733], ["O", 0.2833, 0.1061, 0.6356], ["O", 0.2924, 0.3087, 0.9194], ["Si", 0.9763, 0.1149, 0.7927], ["O", 0.6686, 0.7475, 0.7256], ["Si", 0.6799, 0.6, 0.836], ["Si", 0.3508, 0.5727, 0.6534], ["O", 0.3328, 0.4028, 0.7939], ["O", 0.615, 0.6992, 0.8428], ["Si", 0.7075, 0.1682, 0.8755], ["O", 0.8194, 0.4714, 0.9119], ["Si", 0.0375, 0.9808, 0.8953], ["N", 0.5435, 0.0028, 0.641], ["O", 0.1543, 0.2018, 0.6646], ["O", 0.154, 0.3367, 0.8739], ["Si", 0.7678, 0.154, 0.7591], ["O", 0.9024, 0.9534, 0.8065], ["Si", 0.6979, 0.357, 0.7493], ["Si", 0.228, 0.9043, 0.7069], ["O", 0.4225, 0.1124, 0.9335], ["O", 0.2226, 0.2603, 0.7188], ["O", 0.435, 0.531, 0.8888], ["N", 0.9848, 0.9605, 0.6388], ["O", 0.5878, 0.4643, 0.6794], ["Si", 0.516, 0.8002, 0.9492], ["O", 0.7076, 0.8879, 0.6323], ["O", 0.7193, 0.5469, 0.8663], ["Si", 0.1717, 0.3065, 0.6902], ["O", 0.5629, 0.4092, 0.9079], ["O", 0.4552, 0.4612, 0.9625], ["O", 0.826, 0.1706, 0.6324], ["O", 0.9232, 0.7782, 0.7653], ["La", 0.947, 0.5654, 0.7949], ["Si", 0.107, 0.4419, 0.9373], ["N", 0.4985, 0.5718, 0.6379], ["N", 0.8365, 0.6262, 0.9579], ["O", 0.2179, 0.7109, 0.7753], ["O", 0.9106, 0.8257, 0.8976], ["O", 0.26, 0.8249, 0.6322], ["O", 0.3457, 0.6778, 0.8669], ["O", 0.0044, 0.2631, 0.6988], ["O", 0.1871, 0.5654, 0.7316], ["N", 0.2704, 0.1744, 0.9663], ["La", 0.5797, 0.1941, 0.8133], ["O", 0.5331, 0.5349, 0.7605], ["O", 0.3699, 0.275, 0.869], ["O", 0.7623, 0.4904, 0.7284], ["O", 0.1431, 0.8065, 0.8154], ["Si", 0.491, 0.0212, 0.9218], ["N", 0.4041, 0.2388, 0.7792], ["O", 0.999, 0.4846, 0.9573], ["O", 0.7624, 0.5765, 0.6352], ["O", 0.2205, 0.1774, 0.8245], ["Si", 0.1464, 0.0554, 0.6559], ["Si", 0.276, 0.1295, 0.8514], ["Si", 0.1353, 0.1101, 0.7357], ["O", 0.6541, 0.284, 0.8716], ["O", 0.243, 0.5371, 0.6262], ["Si", 0.7078, 0.032, 0.6475], ["O", 0.068, 0.4935, 0.834], ["Si", 0.2588, 0.2324, 0.7918], ["O", 0.5054, 0.7531, 0.9157], ["O", 0.9649, 0.5127, 0.6338], ["N", 0.6697, 0.8197, 0.9598], ["N", 0.2562, 0.4704, 0.6801], ["O", 0.8144, 0.3448, 0.822], ["N", 0.8832, 0.2522, 0.8696], ["O", 0.3901, 0.8378, 0.8183], ["O", 0.3944, 0.7355, 0.6633], ["O", 0.725, 0.3374, 0.9622], ["O", 0.6442, 0.0653, 0.7829], ["Si", 0.3635, 0.6303, 0.8983], ["O", 0.8757, 0.1014, 0.7672], ["Si", 0.51, 0.4223, 0.785], ["Si", 0.8076, 0.4516, 0.6453], ["O", 0.3225, 0.849, 0.7282], ["Si", 0.694, 0.4249, 0.8884], ["La", 0.8562, 0.719, 0.7182], ["O", 0.6696, 0.316, 0.6329], ["Si", 0.5781, 0.6959, 0.7534], ["N", 0.2213, 0.5629, 0.9175], ["La", 0.5593, 0.2482, 0.6859], ["Si", 0.8793, 0.0999, 0.7066], ["Si", 0.6368, 0.5841, 0.6564], ["La", 0.0619, 0.5233, 0.6933], ["O", 0.7549, 0.7419, 0.6691], ["O", 0.6473, 0.1069, 0.9075], ["O", 0.1434, 0.0126, 0.9216], ["O", 0.1451, 0.97, 0.6834], ["Si", 0.3931, 0.1144, 0.7544], ["O", 0.379, 0.9069, 0.9013], ["O", 0.6598, 0.4129, 0.7795], ["Si", 0.8293, 0.8995, 0.6555], ["N", 0.7949, 0.0074, 0.6764], ["O", 0.3626, 0.957, 0.6822], ["O", 0.81, 0.4148, 0.6781], ["Si", 0.8381, 0.4825, 0.9469], ["La", 0.2481, 0.8196, 0.8613], ["Si", 0.0082, 0.2454, 0.8897], ["O", 0.179, 0.3699, 0.9627], ["O", 0.2124, 0.8998, 0.962], ["Si", 0.9415, 0.3249, 0.8346], ["O", 0.3745, 0.6903, 0.965], ["N", 0.1181, 0.1371, 0.7718], ["Si", 0.297, 0.7112, 0.7451], ["O", 0.142, 0.0061, 0.8682], ["O", 0.0864, 0.7455, 0.7048], ["O", 0.3731, 0.0663, 0.8435], ["O", 0.684, 0.778, 0.7812], ["O", 0.7557, 0.103, 0.7247], ["La", 0.2668, 0.4687, 0.8368], ["Si", 0.2796, 0.8458, 0.7965], ["Si", 0.3069, 0.331, 0.9529], ["O", 0.5507, 0.4563, 0.8202], ["O", 0.9963, 0.2972, 0.9221], ["Si", 0.8413, 0.7962, 0.7917]]}, "structure_after_r2scan": {"lattice_angstrom": [[9.567, 5.524, 0.0], [-9.567, 5.524, 0.0], [0.0, 0.0, 47.036]], "sites_fractional": [["Ga", 0.9975, 0.5029, 0.595], ["Ga", 0.1794, 0.8349, 0.5977], ["Ga", 0.9951, 0.9969, 0.5987], ["Ga", 0.1738, 0.3516, 0.5953], ["Ga", 0.3207, 0.6563, 0.5953], ["Ga", 0.3241, 0.1599, 0.5982], ["Ga", 0.4979, 0.5083, 0.5981], ["Ga", 0.666, 0.8351, 0.5934], ["Ga", 0.502, 0.0002, 0.5996], ["Ga", 0.6594, 0.3257, 0.5952], ["Ga", 0.8314, 0.6613, 0.5952], ["Ga", 0.834, 0.1695, 0.5941], ["N", 0.162, 0.6645, 0.5811], ["N", 0.3395, 0.0037, 0.5829], ["N", 0.1613, 0.1714, 0.585], ["N", 0.34, 0.502, 0.5795], ["N", 0.4933, 0.8281, 0.5841], ["N", 0.4929, 0.3335, 0.5854], ["N", 0.6696, 0.6691, 0.5827], ["N", 0.8355, 0.0016, 0.5815], ["N", 0.6628, 0.1625, 0.5818], ["N", 0.8264, 0.495, 0.5813], ["N", 0.0046, 0.8308, 0.5849], ["N", 0.0017, 0.3377, 0.5829], ["Ga", 0.1661, 0.6668, 0.5407], ["Ga", 0.335, 0.0006, 0.5419], ["Ga", 0.1659, 0.1674, 0.5425], ["Ga", 0.3347, 0.5003, 0.5397], ["Ga", 0.4981, 0.8331, 0.5419], ["Ga", 0.498, 0.3334, 0.5426], ["Ga", 0.6666, 0.6663, 0.5412], ["Ga", 0.8348, 0.0006, 0.5408], ["Ga", 0.6649, 0.1653, 0.541], ["Ga", 0.8324, 0.4992, 0.5407], ["Ga", 0.0015, 0.8331, 0.5424], ["Ga", 0.0006, 0.3342, 0.5411], ["N", 0.0, 0.5, 0.5277], ["N", 0.1667, 0.8333, 0.5277], ["N", 0.0, 0.0, 0.5277], ["N", 0.1667, 0.3333, 0.5277], ["N", 0.3333, 0.6667, 0.5277], ["N", 0.3333, 0.1667, 0.5277], ["N", 0.5, 0.5, 0.5277], ["N", 0.6667, 0.8333, 0.5277], ["N", 0.5, 0.0, 0.5277], ["N", 0.6667, 0.3333, 0.5277], ["N", 0.8333, 0.6667, 0.5277], ["N", 0.8333, 0.1667, 0.5277], ["Ga", 0.0, 0.5, 0.4861], ["Ga", 0.1667, 0.8333, 0.4861], ["Ga", 0.0, 0.0, 0.4861], ["Ga", 0.1667, 0.3333, 0.4861], ["Ga", 0.3333, 0.6667, 0.4861], ["Ga", 0.3333, 0.1667, 0.4861], ["Ga", 0.5, 0.5, 0.4861], ["Ga", 0.6667, 0.8333, 0.4861], ["Ga", 0.5, 0.0, 0.4861], ["Ga", 0.6667, 0.3333, 0.4861], ["Ga", 0.8333, 0.6667, 0.4861], ["Ga", 0.8333, 0.1667, 0.4861], ["N", 0.1667, 0.6667, 0.4725], ["N", 0.3333, 1.0, 0.4725], ["N", 0.1667, 0.1667, 0.4725], ["N", 0.3333, 0.5, 0.4725], ["N", 0.5, 0.8333, 0.4725], ["N", 0.5, 0.3333, 0.4725], ["N", 0.6667, 0.6667, 0.4725], ["N", 0.8333, 1.0, 0.4725], ["N", 0.6667, 0.1667, 0.4725], ["N", 0.8333, 0.5, 0.4725], ["N", 0.0, 0.8333, 0.4725], ["N", 1.0, 0.3333, 0.4725], ["Ga", 0.1667, 0.6667, 0.4309], ["Ga", 0.3333, 1.0, 0.4309], ["Ga", 0.1667, 0.1667, 0.4309], ["Ga", 0.3333, 0.5, 0.4309], ["Ga", 0.5, 0.8333, 0.4309], ["Ga", 0.5, 0.3333, 0.4309], ["Ga", 0.6667, 0.6667, 0.4309], ["Ga", 0.8333, 1.0, 0.4309], ["Ga", 0.6667, 0.1667, 0.4309], ["Ga", 0.8333, 0.5, 0.4309], ["Ga", 0.0, 0.8333, 0.4309], ["Ga", 1.0, 0.3333, 0.4309], ["N", 0.0, 0.5, 0.4173], ["N", 0.1667, 0.8333, 0.4173], ["N", 0.0, 0.0, 0.4173], ["N", 0.1667, 0.3333, 0.4173], ["N", 0.3333, 0.6667, 0.4173], ["N", 0.3333, 0.1667, 0.4173], ["N", 0.5, 0.5, 0.4173], ["N", 0.6667, 0.8333, 0.4173], ["N", 0.5, 0.0, 0.4173], ["N", 0.6667, 0.3333, 0.4173], ["N", 0.8333, 0.6667, 0.4173], ["N", 0.8333, 0.1667, 0.4173], ["Ga", 0.0, 0.5, 0.3756], ["Ga", 0.1667, 0.8333, 0.3756], ["Ga", 0.0, 0.0, 0.3756], ["Ga", 0.1667, 0.3333, 0.3756], ["Ga", 0.3333, 0.6667, 0.3756], ["Ga", 0.3333, 0.1667, 0.3756], ["Ga", 0.5, 0.5, 0.3756], ["Ga", 0.6667, 0.8333, 0.3756], ["Ga", 0.5, 0.0, 0.3756], ["Ga", 0.6667, 0.3333, 0.3756], ["Ga", 0.8333, 0.6667, 0.3756], ["Ga", 0.8333, 0.1667, 0.3756], ["N", 0.1667, 0.6667, 0.362], ["N", 0.3333, 1.0, 0.362], ["N", 0.1667, 0.1667, 0.362], ["N", 0.3333, 0.5, 0.362], ["N", 0.5, 0.8333, 0.362], ["N", 0.5, 0.3333, 0.362], ["N", 0.6667, 0.6667, 0.362], ["N", 0.8333, 1.0, 0.362], ["N", 0.6667, 0.1667, 0.362], ["N", 0.8333, 0.5, 0.362], ["N", 0.0, 0.8333, 0.362], ["N", 1.0, 0.3333, 0.362], ["H", 0.3333, 1.0, 0.3404], ["H", 0.1667, 0.1667, 0.3404], ["H", 0.3333, 0.5, 0.3404], ["H", 0.5, 0.8333, 0.3404], ["H", 0.6667, 0.6667, 0.3404], ["H", 0.6667, 0.1667, 0.3404], ["H", 0.8333, 0.5, 0.3404], ["H", 0.0, 0.8333, 0.3404], ["H", 1.0, 0.3333, 0.3404], ["Ga", 0.9963, 0.5015, 0.9997], ["Ga", 0.1669, 0.8324, 0.9992], ["Ga", 0.0258, 0.0151, 0.9996], ["Ga", 0.1647, 0.3416, 0.0049], ["Ga", 0.3394, 0.6705, 0.0029], ["Ga", 0.3265, 0.1655, 0.0014], ["Ga", 0.4905, 0.4906, 0.9998], ["Ga", 0.6727, 0.8281, 0.9976], ["Ga", 0.4989, 0.9927, 0.9982], ["Ga", 0.6681, 0.3326, 0.9995], ["Ga", 0.8282, 0.6598, 0.9956], ["Ga", 0.8321, 0.1636, 0.0054], ["N", 0.1654, 0.6654, 0.0129], ["N", 0.337, 0.0005, 0.0129], ["N", 0.1697, 0.1797, 0.018], ["N", 0.3332, 0.5025, 0.016], ["N", 0.5096, 0.8392, 0.0147], ["N", 0.5003, 0.3273, 0.0135], ["N", 0.6627, 0.6579, 0.0127], ["N", 0.8449, 0.0016, 0.0114], ["N", 0.6634, 0.1607, 0.0126], ["N", 0.8336, 0.4993, 0.0142], ["N", 0.9991, 0.8348, 0.0118], ["N", 0.9941, 0.3354, 0.0143], ["Ga", 0.1661, 0.6667, 0.0549], ["Ga", 0.3343, 0.9998, 0.0547], ["Ga", 0.1667, 0.1674, 0.0575], ["Ga", 0.3348, 0.5009, 0.0564], ["Ga", 0.5022, 0.8351, 0.0553], ["Ga", 0.5002, 0.3329, 0.0549], ["Ga", 0.6665, 0.6649, 0.054], ["Ga", 0.8347, 0.9979, 0.0548], ["Ga", 0.6639, 0.1656, 0.0552], ["Ga", 0.8333, 0.5008, 0.0549], ["Ga", 0.9986, 0.8323, 0.0539], ["Ga", 0.9997, 0.3349, 0.0564], ["N", 0.0, 0.5, 0.0688], ["N", 0.1667, 0.8333, 0.0688], ["N", 0.0, 0.0, 0.0688], ["N", 0.1667, 0.3333, 0.0688], ["N", 0.3333, 0.6667, 0.0688], ["N", 0.3333, 0.1667, 0.0688], ["N", 0.5, 0.5, 0.0688], ["N", 0.6667, 0.8333, 0.0688], ["N", 0.5, 0.0, 0.0688], ["N", 0.6667, 0.3333, 0.0688], ["N", 0.8333, 0.6667, 0.0688], ["N", 0.8333, 0.1667, 0.0688], ["Ga", 0.0, 0.5, 0.1104], ["Ga", 0.1667, 0.8333, 0.1104], ["Ga", 0.0, 0.0, 0.1104], ["Ga", 0.1667, 0.3333, 0.1104], ["Ga", 0.3333, 0.6667, 0.1104], ["Ga", 0.3333, 0.1667, 0.1104], ["Ga", 0.5, 0.5, 0.1104], ["Ga", 0.6667, 0.8333, 0.1104], ["Ga", 0.5, 0.0, 0.1104], ["Ga", 0.6667, 0.3333, 0.1104], ["Ga", 0.8333, 0.6667, 0.1104], ["Ga", 0.8333, 0.1667, 0.1104], ["N", 0.1667, 0.6667, 0.124], ["N", 0.3333, 1.0, 0.124], ["N", 0.1667, 0.1667, 0.124], ["N", 0.3333, 0.5, 0.124], ["N", 0.5, 0.8333, 0.124], ["N", 0.5, 0.3333, 0.124], ["N", 0.6667, 0.6667, 0.124], ["N", 0.8333, 1.0, 0.124], ["N", 0.6667, 0.1667, 0.124], ["N", 0.8333, 0.5, 0.124], ["N", 0.0, 0.8333, 0.124], ["N", 1.0, 0.3333, 0.124], ["Ga", 0.1667, 0.6667, 0.1657], ["Ga", 0.3333, 1.0, 0.1657], ["Ga", 0.1667, 0.1667, 0.1657], ["Ga", 0.3333, 0.5, 0.1657], ["Ga", 0.5, 0.8333, 0.1657], ["Ga", 0.5, 0.3333, 0.1657], ["Ga", 0.6667, 0.6667, 0.1657], ["Ga", 0.8333, 1.0, 0.1657], ["Ga", 0.6667, 0.1667, 0.1657], ["Ga", 0.8333, 0.5, 0.1657], ["Ga", 0.0, 0.8333, 0.1657], ["Ga", 1.0, 0.3333, 0.1657], ["N", 0.0, 0.5, 0.1793], ["N", 0.1667, 0.8333, 0.1793], ["N", 0.0, 0.0, 0.1793], ["N", 0.1667, 0.3333, 0.1793], ["N", 0.3333, 0.6667, 0.1793], ["N", 0.3333, 0.1667, 0.1793], ["N", 0.5, 0.5, 0.1793], ["N", 0.6667, 0.8333, 0.1793], ["N", 0.5, 0.0, 0.1793], ["N", 0.6667, 0.3333, 0.1793], ["N", 0.8333, 0.6667, 0.1793], ["N", 0.8333, 0.1667, 0.1793], ["Ga", 0.0, 0.5, 0.2209], ["Ga", 0.1667, 0.8333, 0.2209], ["Ga", 0.0, 0.0, 0.2209], ["Ga", 0.1667, 0.3333, 0.2209], ["Ga", 0.3333, 0.6667, 0.2209], ["Ga", 0.3333, 0.1667, 0.2209], ["Ga", 0.5, 0.5, 0.2209], ["Ga", 0.6667, 0.8333, 0.2209], ["Ga", 0.5, 0.0, 0.2209], ["Ga", 0.6667, 0.3333, 0.2209], ["Ga", 0.8333, 0.6667, 0.2209], ["Ga", 0.8333, 0.1667, 0.2209], ["N", 0.1667, 0.6667, 0.2345], ["N", 0.3333, 1.0, 0.2345], ["N", 0.1667, 0.1667, 0.2345], ["N", 0.3333, 0.5, 0.2345], ["N", 0.5, 0.8333, 0.2345], ["N", 0.5, 0.3333, 0.2345], ["N", 0.6667, 0.6667, 0.2345], ["N", 0.8333, 1.0, 0.2345], ["N", 0.6667, 0.1667, 0.2345], ["N", 0.8333, 0.5, 0.2345], ["N", 0.0, 0.8333, 0.2345], ["N", 1.0, 0.3333, 0.2345], ["H", 0.3333, 1.0, 0.2562], ["H", 0.1667, 0.1667, 0.2562], ["H", 0.3333, 0.5, 0.2562], ["H", 0.5, 0.8333, 0.2562], ["H", 0.6667, 0.6667, 0.2562], ["H", 0.6667, 0.1667, 0.2562], ["H", 0.8333, 0.5, 0.2562], ["H", 0.0, 0.8333, 0.2562], ["H", 1.0, 0.3333, 0.2562], ["O", 0.4361, 0.7107, 0.7549], ["N", 0.521, 0.1758, 0.7394], ["La", 0.6948, 0.6818, 0.9195], ["Si", 0.3827, 0.3555, 0.8981], ["N", 0.8015, 0.3016, 0.7636], ["O", 0.3357, 0.9708, 0.7815], ["Si", 0.3774, 0.8667, 0.6553], ["N", 0.9522, 0.1855, 0.8168], ["N", 0.794, 0.6423, 0.8169], ["O", 0.5051, 0.9479, 0.9555], ["O", 0.9641, 0.0768, 0.8991], ["O", 0.9613, 0.0239, 0.7196], ["La", 0.6174, 0.8788, 0.819], ["Si", 0.2231, 0.0013, 0.945], ["O", 0.5984, 0.0327, 0.8528], ["N", 0.219, 0.0142, 0.7336], ["O", 0.27, 0.0872, 0.634], ["O", 0.2593, 0.2686, 0.9206], ["Si", 0.9454, 0.0781, 0.792], ["O", 0.6551, 0.7246, 0.7254], ["Si", 0.6487, 0.5753, 0.8362], ["Si", 0.3479, 0.5617, 0.6533], ["O", 0.3101, 0.3921, 0.7932], ["O", 0.5789, 0.6719, 0.8419], ["Si", 0.6815, 0.1487, 0.8767], ["O", 0.7953, 0.4578, 0.9119], ["Si", 0.0135, 0.9639, 0.8945], ["N", 0.5351, 0.9945, 0.6409], ["O", 0.1547, 0.1951, 0.6641], ["O", 0.1334, 0.3246, 0.8753], ["Si", 0.7458, 0.1297, 0.7603], ["O", 0.8918, 0.9184, 0.8047], ["Si", 0.6686, 0.3213, 0.7526], ["Si", 0.2111, 0.8895, 0.7072], ["O", 0.3942, 0.0949, 0.9392], ["O", 0.2121, 0.2462, 0.7189], ["O", 0.4132, 0.5138, 0.8953], ["N", 0.9785, 0.9571, 0.6384], ["O", 0.5942, 0.4777, 0.6802], ["Si", 0.5097, 0.7942, 0.9497], ["O", 0.7045, 0.8865, 0.6321], ["O", 0.6804, 0.5254, 0.8681], ["Si", 0.1662, 0.2959, 0.6903], ["O", 0.5333, 0.3798, 0.9099], ["O", 0.4047, 0.3986, 0.9661], ["O", 0.8179, 0.1671, 0.6324], ["O", 0.8892, 0.7249, 0.765], ["La", 0.9247, 0.5347, 0.7973], ["Si", 0.0802, 0.4258, 0.9383], ["N", 0.4974, 0.5699, 0.6368], ["N", 0.8118, 0.6134, 0.9574], ["O", 0.2063, 0.6885, 0.7759], ["O", 0.8799, 0.8119, 0.8938], ["O", 0.2584, 0.812, 0.6305], ["O", 0.3215, 0.6602, 0.8701], ["O", 0.9997, 0.2574, 0.6975], ["O", 0.1799, 0.5525, 0.7304], ["N", 0.1986, 0.1145, 0.9679], ["La", 0.5537, 0.1719, 0.8138], ["O", 0.5115, 0.5117, 0.7597], ["O", 0.3455, 0.2677, 0.8694], ["O", 0.7104, 0.4317, 0.7267], ["O", 0.1261, 0.7758, 0.8173], ["Si", 0.471, 0.0135, 0.9249], ["N", 0.3751, 0.219, 0.7793], ["O", 0.976, 0.4713, 0.9582], ["O", 0.7616, 0.5817, 0.6343], ["O", 0.1974, 0.1749, 0.8246], ["Si", 0.1398, 0.0456, 0.6558], ["Si", 0.251, 0.1233, 0.8511], ["Si", 0.1182, 0.0956, 0.7356], ["O", 0.6303, 0.2658, 0.8721], ["O", 0.2366, 0.5204, 0.6257], ["Si", 0.7003, 0.0278, 0.6477], ["O", 0.0476, 0.4543, 0.8326], ["Si", 0.2328, 0.2218, 0.7914], ["O", 0.4891, 0.7474, 0.9163], ["O", 0.9643, 0.5155, 0.6328], ["N", 0.6644, 0.8134, 0.9587], ["N", 0.2583, 0.4594, 0.6798], ["O", 0.7884, 0.319, 0.8244], ["N", 0.8568, 0.2257, 0.8705], ["O", 0.3799, 0.8237, 0.8191], ["O", 0.3823, 0.7222, 0.6624], ["O", 0.7034, 0.325, 0.9619], ["O", 0.615, 0.0408, 0.7828], ["Si", 0.3421, 0.6164, 0.9015], ["O", 0.8331, 0.0515, 0.7677], ["Si", 0.484, 0.4012, 0.7851], ["Si", 0.8104, 0.4622, 0.6457], ["O", 0.304, 0.8328, 0.7288], ["Si", 0.664, 0.4034, 0.8893], ["La", 0.8236, 0.6695, 0.7172], ["O", 0.6741, 0.3219, 0.6344], ["Si", 0.5625, 0.6752, 0.7532], ["N", 0.2038, 0.5512, 0.9216], ["La", 0.5711, 0.2654, 0.692], ["Si", 0.8719, 0.0963, 0.7066], ["Si", 0.6366, 0.5892, 0.6559], ["La", 0.0757, 0.5293, 0.6899], ["O", 0.7527, 0.7433, 0.6692], ["O", 0.624, 0.0982, 0.9097], ["O", 0.1183, 0.9684, 0.9193], ["O", 0.1358, 0.9592, 0.6829], ["Si", 0.364, 0.0878, 0.7562], ["O", 0.3552, 0.8984, 0.9054], ["O", 0.6342, 0.3906, 0.7806], ["Si", 0.8261, 0.9002, 0.6559], ["N", 0.7871, 0.0051, 0.6764], ["O", 0.344, 0.935, 0.6823], ["O", 0.8248, 0.4483, 0.6789], ["Si", 0.8154, 0.4707, 0.9468], ["La", 0.2457, 0.8214, 0.862], ["Si", 0.9863, 0.2304, 0.8906], ["O", 0.142, 0.3379, 0.9637], ["O", 0.1846, 0.8593, 0.9614], ["Si", 0.9132, 0.2902, 0.8349], ["O", 0.3742, 0.6774, 0.966], ["N", 0.0936, 0.1248, 0.771], ["Si", 0.2855, 0.6965, 0.7453], ["O", 0.1146, 0.9996, 0.8669], ["O", 0.0686, 0.7315, 0.7043], ["O", 0.3479, 0.059, 0.8438], ["O", 0.6648, 0.7502, 0.7815], ["O", 0.75, 0.1028, 0.7245], ["La", 0.2614, 0.4627, 0.8386], ["Si", 0.2616, 0.8199, 0.7977], ["Si", 0.2549, 0.2834, 0.9541], ["O", 0.5207, 0.4317, 0.8206], ["O", 0.9688, 0.286, 0.9224], ["Si", 0.8178, 0.7585, 0.7915]]}, "definitions": "The barrier for holes is the channel's valence edge less the insulator's, and that for electrons is the insulator's conduction edge less the channel's. By our own rule, the glass's valence edge passes over one filled level for every 20 anions, which in oxides usually puts it 0.2 to 0.7 eV under the highest, and with nitrogen can put it further. Its conduction edge passes over up to as many empty levels that are spread over fewer than ten atoms.", "run_times": ["r²SCAN and HSE06 on the channel's crystal (4 atoms): 11 s on 16 vCPUs (Intel Xeon).", "melt, quench and vibrations of the glass with PET-MAD, 6 runs (109 atoms): 843 to 1,256 s each on 4 vCPUs (Intel Xeon).", "r²SCAN relaxation of the glass in the DFT code, 6 runs (109 atoms): 175 to 300 s each on 16 vCPUs (AMD EPYC, Intel Xeon).", "levels of the glass in the DFT code, once with HSE06 and twice with dielectric-dependent PBE0, 6 runs (109 atoms): 195 to 388 s each on 16 vCPUs (AMD EPYC, Intel Xeon).", "melt and quench of the insulator on the channel with PET-MAD, 10 runs (299 atoms): 938 to 2,266 s each on 16 vCPUs (AMD EPYC, Intel Xeon).", "r²SCAN relaxation of the stack in the DFT code, 10 runs (389 atoms): 418 to 1,107 s each on 16 vCPUs (AMD EPYC, Intel Xeon)."]}